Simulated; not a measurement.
{"formula": "Ba2Y(CO3)2F3", "space_group": "Pbcn", "property": "point defect", "of": {"defect": "O vacancy", "site": ["O", "8d", 0.202, 0.1197, 0.8552]}, "method": {"name": "DD-RSH-CAM supercell at one k-point, with the atoms held where r²SCAN left them after a search in PBEsol, and corrected for its size", "program": "VASP 6.6.1, with our DFT code for the band gap and the permittivities, and pydefect 0.10.1 for the correction", "known_error": "Seven anion vacancies' levels were 0.2 eV from measured ones on average."}, "notes": ["Charges from +2 to −2 were calculated, in a supercell of 112 atoms whose images lie 11.7 Å apart. There, at one mean-value k-point, away from Γ, VASP relaxed twelve defect structures with PBEsol, and then, with r²SCAN, the best at each charge that the defect held. A relaxation stops, often at its first step in the second functional, once it is predicted to gain under 4 meV more in the first or 8 meV in the second, and that gain is counted. One that runs out of steps may have up to 50 meV left. The size correction (after Kumagai and Oba) uses a static permittivity of 7.8 to 9.8 by axis. Of three sites it is on the one that is lowest at a charge of +2, by 0.01 and 0.34 eV in PBEsol. Its other charges were started only there, and on another site its levels may differ.", "Only the nearest neighbours are listed, so longer bonds may be left out.", "The remaining notes are on the crystal's structure and ground state.", "The gap in r²SCAN is typically 20 to 30% too narrow, by our tests."], "caution": "Some of these results are doubtful; see the notes after them.", "structure": {"cell": {"a": 9.467, "b": 6.96, "c": 11.805}, "sites": [["Ba", "8d", 0.1203, 0.2382, 0.0711], ["Y", "4c", 0, 0.7726, 0.25], ["C", "8d", 0.1943, 0.4795, 0.3204], ["O", "8d", 0.0894, 0.4797, 0.8862], ["O", "8d", 0.1876, 0.4562, 0.7176], ["O", "8d", 0.202, 0.1197, 0.8552], ["F", "4c", 0, 0.1003, 0.25], ["F", "8d", 0.0941, 0.1504, 0.578]], "relaxed_in": "r²SCAN", "starting_structure": "a measured one from the Crystallography Open Database"}, "values": {"host_band_gap_eV": 10.13, "stable_charges": [2, 1, 0, -1, -2], "further_charges_may_be_stable": true, "transition_levels": [{"charges": "+2/+1", "above_valence_band_eV": 4.35, "below_conduction_band_eV": 5.78}, {"charges": "+1/0", "above_valence_band_eV": 4.93, "below_conduction_band_eV": 5.2}, {"charges": "0/-1", "above_valence_band_eV": 8.46, "below_conduction_band_eV": 1.67}, {"charges": "-1/-2", "above_valence_band_eV": 8.96, "below_conduction_band_eV": 1.16}]}, "ground_state": {"method": "r²SCAN", "program": "our DFT code", "energy_above_hull_meV_per_atom": 0, "magnetic_order": "none"}, "notes_on_the_results": {"notes": ["VASP then ran DD-RSH-CAM on five of the defect's structures and on the perfect cell, with the atoms held. Those are the states that were stable in r²SCAN or might become so, and the hybrid hasn't tested any other charge. The valence-band top is the perfect cell's highest level, moved by r²SCAN's step from its k-point to the true top, and the gap of 10.1 eV is DD-RSH-CAM's by our DFT code. DD-RSH-CAM's share of exact exchange falls from 100% at short range to 37% at long range, which is the inverse of the crystal's electronic permittivity, and is half way between at 0.3 Å.", "As the Fermi level rises through the gap, the defect's charge goes from +2 to +1, then 0, then −1, then −2. (+2/+1) lies 4.35 eV above the valence-band top and 5.78 eV below the conduction-band bottom. (+1/0) lies 4.93 eV above the valence-band top and 5.20 eV below the conduction-band bottom. (0/−1) lies 8.46 eV above the valence-band top and 1.67 eV below the conduction-band bottom. (−1/−2) lies 8.96 eV above the valence-band top and 1.16 eV below the conduction-band bottom.", "Counting from the valence-band top, the study from r²SCAN's energies, in HSE06's gap of 7.4 eV, has (+2/+1) at 2.41 eV; (+1/0) at 2.95 eV; (0/−1) at 6.23 eV; (−1/−2) at 6.76 eV. That puts (+2/+1) 4.96 eV, (+1/0) 4.41 eV, (0/−1) 1.14 eV and (−1/−2) 0.60 eV below HSE06's conduction-band bottom.", "At a charge of +2, one O atom nearby moves 1.3 Å, to lie between two empty sites, and then has 1 C at 1.17 Å. At a charge of +1, with one unpaired electron and 71% of the atoms' spin on one C and one O, one O atom nearby moves 1.1 Å, to lie between two empty sites, and then has 1 C at 1.24 Å. At a charge of 0, one O atom nearby moves 1.0 Å, to lie between two empty sites, and then has 1 C at 1.30 Å. At a charge of −1, with one unpaired electron and 57% of the atoms' spin on one C, its nearest C (at first 1.27 Å away) moves about 0.45 Å inwards. At a charge of −2, its nearest C (at first 1.27 Å away) moves about 0.35 Å inwards.", "At a charge of +2, DD-RSH-CAM leaves a force of 2.0 eV/Å, net of any in the perfect cell, on an atom, so that state might gain up to some tenths of an eV by relaxing.", "The study in r²SCAN has these doubts, which the hybrid hasn't tested. With the Fermi level at the conduction-band bottom, F on O's site and a distant vacancy of F together cost 3.2 eV less, so there this vacancy may turn into such a pair.", "In the study in r²SCAN, the last electron at a charge of −1 and −2 is bound hardly more deeply, if at all, than one that traps itself in the perfect crystal, which gains 1.87 eV with its self-interaction avoided. So it may belong or pass to the host, and those charges may not be stable. In our tests on nine oxides of Zn, Cd or main-group metals, DD-RSH-CAM's gap was always wider than the measured one, by 0.7 eV on average. So this gap may be too wide, and levels may lie nearer one edge or both than is given."]}, "run_times": {"this_property": ["Our DFT code, r²SCAN DFPT permittivity and Born charges with their ground state (56 atoms, 12 k-points, further k-points of its own for the field's response): 35 s on 16 vCPUs (AMD EPYC).", "Our DFT code, RPA@r²SCAN dielectric matrix at one q-point with its ground state (56 atoms, 2 k-points, 3,245 empty bands, 100 eV screening cutoff): 5.3 min on 16 vCPUs (AMD EPYC).", "Our DFT code, DD-RSH-CAM single point (56 atoms, 8 k-points): 3.3 min on 32 vCPUs (AMD EPYC).", "Our DFT code, DD-RSH-CAM's screened stand-in single point with band energies (56 atoms, 8 k-points, bands at 5 k-points): 6.5 min on 32 vCPUs (AMD EPYC).", "Our DFT code, r²SCAN single point (56 atoms, 12 k-points): 17 s on 4 vCPUs (AMD EPYC 9R45).", "Our DFT code, HSE06 single point with band energies (56 atoms, 8 k-points, bands at 5 k-points): 6.5 min on 32 vCPUs (AMD EPYC).", "Our DFT code, r²SCAN single point with band energies (56 atoms, 45 k-points, bands at 4 k-points): 25 s on 16 vCPUs (AMD EPYC).", "Our DFT code, r²SCAN DFPT Γ-point phonons, permittivity and Born charges with their ground state (56 atoms, 12 k-points, further k-points of its own for the field's response): 4.3 min on 16 vCPUs (AMD EPYC).", "pydefect, finite-size charge corrections, 19 runs: 2 to 4 s each on 4 vCPUs, summing to 46 s.", "Its runs, timed or not, include those on the perfect crystal, and the semilocal search for the defect's structures."]}}